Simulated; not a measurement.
{"formula": "AcNp2O8", "space_group": "C2/m", "property": "relaxed structure and formation energy", "method": {"name": "r²SCAN", "program": "dft", "known_error": "On compounds of Pa to Cm in our tests, with or without rVV10, it missed over 50 measured formation enthalpies by 0.07 to 0.08 eV per atom and 147 volumes by 2.2% on average."}, "notes": ["A learned potential took the relaxation's first steps, and DFT finished it. No distortion of lower symmetry was looked for, except any that an order of spins or orbitals brings, so the crystal may be unstable against one.", "The values with spin–orbit coupling rest on a further run, with no atom moved and the spins started along c. All the others leave it out. With Pa to Cm we haven't tested the coupling's effect on the formation energy against measurement, and it can differ much between functionals and between programs.", "The hull is built from a list of measured and predicted phases of these elements, in the same method. Most of those were relaxed by a learned potential and then loosely by DFT, which in a few left the potential's cell as it was.", "In our tests the cohesive energies of Th to Cm missed by up to 1 eV per atom.", "The states at the Fermi level are averaged over about 0.1 eV.", "A label such as O1 counts that element's sites, in the structure's order.", "The formation energy is relative to fcc Ac, α-Np and O₂ molecules.", "Our list of phases has no other structure of this formula, so none was compared.", "A partly filled 5f shell has several states in r²SCAN, and a calculation can end in one that is up to 0.1 eV per atom above the lowest, with another gap and another ranking of the magnetic orders.", "The moments on neptunium are the spins alone, without the orbital moment, which opposes the spin and is usually as large or larger. The real moments on neptunium, and their order, may be quite different, or they may vanish.", "Actinium and neptunium have no stable isotopes, so this crystal is radioactive.", "r²SCAN can give a metal moments that are too large, or that the real one lacks, and can choose the wrong order."], "caution": "Some of these results are doubtful; see the notes after them.", "values": {"formation_energy_eV_per_atom": -2.976, "energy_above_hull_meV_per_atom": 69, "cohesive_energy_eV_per_atom": 6.16, "band_gap_eV": 0.0, "states_at_fermi_level_per_eV_per_atom": 0.66, "unenhanced_sommerfeld_coefficient_mJ_per_K2_per_mol_of_atoms": 1.56, "density_g_per_cm3": 7.79, "volume_Å3_per_atom": 16.08, "magnetic_order": "ferromagnetic", "kind_of_order_is_decided_in_this_method": false, "net_moment_μB_per_formula_unit": 1.0, "formation_energy_with_spin_orbit_eV_per_atom": -3.021, "band_gap_with_spin_orbit_eV": 0.0, "states_at_fermi_level_with_spin_orbit_per_eV_per_atom": 0.71, "dimensions_of_bonding": 3, "is_polar": false, "nearest_neighbours_Å": {"Np–O": 1.85, "Ac–O": 2.43}, "neighbours": {"Ac": "6 O (2 at 2.43 and 4 at 2.58 Å) [AcO₆ octahedron, angles 78 to 102°; 2 more O at 3.38 Å]", "Np": "6 O at 1.85 to 2.39 Å [NpO₆ octahedron, uneven bonds, angles 73 to 111°]", "O1": "1 Np at 1.95 Å and 1 Ac at 2.43 Å", "O2": "3 Np (1 at 2.09, 1 at 2.31 and 1 at 2.39 Å)", "O3": "1 Np at 1.85 Å and 1 Ac at 2.58 Å"}, "shortest_distances_of_other_pairs_Å": {"Np–Np": 3.46}, "lowest_mixture_of_other_formulas": [{"formula": "AcNpO5", "space_group": "Immm", "share_of_atoms": 0.636, "formation_energy_eV_per_atom": -3.088, "structure_is_from": "Alexandria"}, {"formula": "NpO3", "space_group": "I4/mcm", "share_of_atoms": 0.364, "formation_energy_eV_per_atom": -2.971, "structure_is_by_analogy": true}], "energy_above_that_mixture_meV_per_atom": 69}, "structure": {"cell": {"a": 10.257, "b": 7.699, "c": 4.53, "beta": 98.68}, "sites": [["Ac", "2a", 0, 0, 0], ["Np", "4i", 0.3664, 0, 0.7164], ["O", "4i", 0.175, 0, 0.6939], ["O", "4i", 0.428, 0, 0.2283], ["O", "8j", 0.1282, 0.2598, 0.2614]], "relaxed_in": "r²SCAN", "before_relaxation": {"source": "a calculated one from the Alexandria database", "space_group": "C2/m", "cell": {"a": 10.614, "b": 7.63, "c": 4.619, "beta": 94.86}, "sites": [["Ac", "2a", 0, 0, 0], ["Np", "4i", 0.3727, 0, 0.7318], ["O", "4i", 0.1897, 0, 0.7304], ["O", "4i", 0.4314, 0, 0.2371], ["O", "8j", 0.1212, 0.2521, 0.2565]]}}, "notes_on_the_results": {"notes": ["Through its 6 O, Ac shares corners with 6 Np. Through its 6 O, Np shares edges with 2 Np, and corners with 3 Ac and 2 Np (Np–O–Np 149°).", "The magnetic order is undecided, since the lowest states are too close to rank with confidence.", "Any gap is under 0.05 eV. Its Fermi level lies about 0.2 eV above a gap of about 0.7 eV, with 1 electron between them for every 11 atoms, and less than 0.1 eV below a gap of about 0.8 eV, with 1 hole between them for every 11 atoms. r²SCAN puts the filled 5f levels of neptunium too high and the empty ones too low, which can close a gap, and then makes its magnetic order unreliable. Such salts are usually insulators, so the real crystal may well have a gap."]}, "run_times": {"relaxation_and_ground_state": ["The learned potential PET-OMat, first guess at the structure, which DFT may not use (11 atoms): 10 s on 4 vCPUs (AMD EPYC).", "r²SCAN single point, 2 runs (11 atoms): 45 s (175 k-points, light settings) and 48 s (54 k-points, spin-polarised) on 4 vCPUs (Intel Xeon).", "r²SCAN single point, 30 runs (spin-polarised): from 10 s (11 atoms, 192 k-points, light settings) to 3.2 min (22 atoms, 288 k-points) on 16 vCPUs, summing to 28 min.", "r²SCAN relaxation, 2 runs (11 atoms, spin-polarised): 57 s (252 k-points, 2 steps) and 3.1 min (200 k-points, 12 steps) on 16 vCPUs (Intel Xeon).", "r²SCAN single point with band energies, 2 runs (11 atoms, 576 k-points, spin-polarised): 55 s (bands at 16 k-points) and 63 s (bands at 355 k-points) on 16 vCPUs.", "r²SCAN single point with density of states (11 atoms, 135 k-points, 1,080-point k-mesh for the density of states, spin-polarised): 51 s on 16 vCPUs (Intel Xeon).", "r²SCAN+SOC single point with density of states (11 atoms, 135 k-points, 1,080-point k-mesh for the density of states): 5.2 min on 16 vCPUs (Intel Xeon).", "Together these used 11 vCPU-hours."]}}